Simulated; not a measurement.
{"formula": "Na14Cd2O9", "space_group": "P-3", "property": "point defect", "of": {"defect": "interstitial H"}, "method": {"name": "r²SCAN supercell at one k-point, searched from several starting structures in PBEsol, corrected for its size, and set against HSE06's band edges", "program": "VASP 6.6.1, with our DFT code for the band edges and the permittivity, and pydefect 0.10.1 for the correction", "known_error": "Hydrogen's levels were 0.07 eV from measured ones on average in eight semiconductors; formation energies were 0.5 eV off for Schottky and Frenkel pairs, nearly all in halides, and a like calculation of neutral oxygen vacancies was 0.8 eV off."}, "notes": ["Charges from +1 to −1 were calculated, in a supercell of 75 atoms whose images lie 11.5 Å apart. There, at one mean-value k-point, away from Γ, VASP relaxed eleven defect structures with PBEsol, and then, with r²SCAN, the best at each charge that the defect held. A relaxation stops, often at its first step in the second functional, once it is predicted to gain under 4 meV more in the first or 8 meV in the second, and that gain is counted. One that runs out of steps may have up to 50 meV left. The size correction (after Kumagai and Oba) uses a static permittivity of 6.6 to 7.7 by axis.", "Only its likeliest places were calculated, so a lower one may have been missed. Only the nearest neighbours are listed, so longer bonds may be left out. HSE06 often makes so wide a gap too narrow, by a few tenths of an eV or, in the widest, by over 2 eV, so levels may lie further from one edge or both than is given, and one just inside the true gap may be missed. The edges' error also passes into the formation energies of charged states, and of those with a shallow or localised carrier.", "The remaining notes are on the crystal's structure and ground state.", "The gap of an oxide of Zn, Cd, In or tetravalent Sn in r²SCAN is often half the real one."], "values": {"host_band_gap_eV": 2.89, "stable_charges": [1, 0], "transition_levels": [{"charges": "+1/0", "above_valence_band_eV": 2.79, "below_conduction_band_eV": 0.09, "kind": "shallow donor"}], "formation_energy_with_fermi_level_at_valence_band_top_eV": {"+1": -1.53, "0": 1.27, "-1": 4.6}, "formation_energy_with_fermi_level_in_mid_gap_eV": -0.08, "growth_for_these_energies": {"favours_the_defect": "most", "chemical_potentials_from_elements_at_0_K_eV": {"H": -0.86}, "in_equilibrium_with": ["solid Na₂O from the Materials Project", "solid Na₆CdO₄ from Alexandria", "solid Na₂Cd₁₁ from the Materials Project", "solid NaOH from the Materials Project"]}}, "structure": {"cell": {"a": 6.728, "c": 9.374}, "sites": [["Na", "2c", 0, 0, 0.2539], ["Na", "6g", 0.0411, 0.3583, 0.0922], ["Na", "6g", 0.0609, 0.6867, 0.4094], ["Cd", "2d", "1/3", "2/3", 0.7403], ["O", "1a", 0, 0, 0], ["O", "2d", "1/3", "2/3", 0.9753], ["O", "6g", 0.0388, 0.6947, 0.6598]], "relaxed_in": "r²SCAN", "starting_structure": "a calculated one from the Materials Project"}, "ground_state": {"method": "r²SCAN", "program": "our DFT code", "energy_above_hull_meV_per_atom": 2, "magnetic_order": "none"}, "notes_on_the_results": {"notes": ["Aligned by the mean electrostatic potential, HSE06's valence-band top lies 0.69 eV below r²SCAN's, and its conduction-band bottom 0.19 eV above r²SCAN's, whose gap is 2.00 eV with the supercell's settings. Unless it is said below, a deep level stays put while those edges move, so its depth changes by that edge's shift.", "The level (+1/0) is shallow: no deeper state of its electron was found by a search that began in PBEsol, and a hydrogen-like model with a calculated band mass of 0.36 free-electron masses binds it by roughly 0.091 eV. No negative state was found to be stable in the gap (though the crossing (+1/−1) lies only 0.18 eV inside the conduction band).", "At a charge of +1, it has 1 O at 0.95 Å.", "At a charge of −1 it or the atoms near it can rearrange, but the best such structure that was found misses being stable by 0.44 eV where it comes nearest: it has 6 Na at 2.28 to 2.31 Å and 1 O at 2.77 Å.", "These energies put the crystal 2 meV per atom above its competing phases of other formulas, which is within the functional's error, so it is taken as level with them, which narrows the chemical potentials' range or fixes them. From H₂ gas at 1000 K and 1 bar, whatever else that would form, H⁺ costs −1.67 eV with the Fermi level at the valence-band top.", "H₂ and O₂ are taken as no richer than at 1000 K and 1 bar, and all else is at 0 K. Steam and hydrogen's other gaseous compounds are counted only as solids at 0 K, so in a crystal that hydrogen reduces easily the true formation energy is higher. With the Fermi level less than 1.53 eV above the valence-band top its energy is below zero, so it would form until it had pushed the Fermi level back."]}, "run_times": {"this_property": ["Our DFT code, r²SCAN single point (25 atoms, 24 k-points): 13 s on 4 vCPUs (AMD EPYC).", "Our DFT code, HSE06 single point (25 atoms, 24 k-points): 55 s on 16 vCPUs (AMD EPYC).", "Our DFT code, r²SCAN single point with band energies (25 atoms, 48 k-points, bands at 4 k-points): 16 s on 4 vCPUs (AMD EPYC).", "Our DFT code, r²SCAN DFPT Γ-point phonons, permittivity and Born charges with their ground state (25 atoms, 48 k-points, further k-points of its own for the field's response): 73 s on 16 vCPUs (AMD EPYC).", "pydefect, finite-size charge corrections, 11 runs: 2 to 5 s each on 4 vCPUs (AMD EPYC), summing to 34 s.", "Its runs, timed or not, include those on the perfect crystal, and any on an element, but not those behind its hull of competing phases."]}}